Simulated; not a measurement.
{"defect": "Al in place of Ti", "place": "in the electrode's outer plane at interface 1", "stack": "amorphous SiO₂ between TiN(001) electrodes with 1.7 more O per nm²", "series": ["The electrode's outermost Ti site at interface 1, in a stack of amorphous SiO₂ between TiN(001) electrodes with 1.7 more O per nm², by what takes it", "Al in place of Ti, in a stack of amorphous SiO₂ between TiN(001) electrodes with 1.7 more O per nm², by its depth"], "model": "The clean cell has 266 atoms and an area of 116 Å², with sides of 10.8 and 10.8 Å. It repeats the electrode and the oxide with no vacuum, so it's a shorted capacitor with two interfaces, whose outer planes of metal are 20.8 Å apart. The electrode is 5 atomic planes of rock-salt TiN(001). It has r²SCAN's lattice. The oxide has 2 O atoms beyond its formula for each interface. The learned potential PET-MAD melted the oxide and cooled it over 19 ps to its bulk's density, with springs that kept the electrode whole, the silica fully bonded and the layers from mixing. r²SCAN took the lowest of 2 such stacks, tried 14 local disturbances on it (none of the last round lowered it by over 0.06 eV), and relaxed its atoms and period. It is one model, and a real interface has many structures. A barrier comes from a straight line through the oxide's inner potentials, extended towards the metal, though in a glass they can bend. ", "method": "Plane-wave PAW DFT, with waves that fade out about a cutoff of 510 eV and end at 561, a shifted 2×2×1 k-mesh and 0.2 eV of Gaussian smearing, extrapolated to none. The meta-GGA r²SCAN relaxed all the atoms. The screened hybrid HSE06, the meta-GGA LAK and the GGA PBEsol are single points on its structures. Each functional's last run had a search for lower electronic states, and a free spin unless a note says otherwise. A hybrid gives the oxide the widest gap of these, and is the least suited to the metal. The learned potential PET-MAD relaxed 11 starts at this site. r²SCAN relaxed 1 of the resulting forms. Before r²SCAN's lowest form was chosen, another learned potential relaxed 64 distortions of the best so far, which gave no new form to try. The lattice is the clean stack's. Every formation energy includes r²SCAN's step to a 4×4×1 mesh, which is −0.04 eV. The oxide's band edges are its bulk's in the same functional, lined up by the potential at its inner atoms. A glass's lie in the tails of its bands. The cell is neutral, so any charge on the defect comes from the electrodes, whose Fermi level sets it. Every value is for this cell's 8.6 × 10¹³ defects per cm², with no correction to a lone defect. Inside the oxide that density favours smaller charges, lowers a positive defect's levels and raises a negative one's. No value has vibrations or temperature.", "known_errors": "Against 10 measured barriers for electrons, in stacks with stoichiometric interfaces, HSE06 was 1.34 eV off on average (42% of their size), mostly too low. That failed our check, as it did no better between like cases than predicting no change. Against 8 measured barriers for electrons, in stacks with oxidised interfaces, HSE06 was 0.80 eV off on average (25% of their size), mostly too low. That failed our check, as it did no better between like cases than predicting no change. A defect's shift of the barrier had the measured sign in 9 of 9 cases in HSE06, as a median over sites, though 7 of those medians were under 0.1 eV. No formation energy or size of a shift was checked. Where this model's barriers differ from a real gate's, a defect inside the oxide can take another charge there, and its energy differs by about its charge times that. In r²SCAN, doubling the cell's area (at one k-point) lowered the formation energies of charged defects inside the oxide by 0.07 to 0.21 eV in HfO₂ (four cases, averaging 3.5% of their mean size) and by 0.4 to 0.5 eV in SiO₂ (three, 23%). It moved two in amorphous Al₂O₃ by −0.1 and +0.7 eV, the second of which had rebuilt the small cell's glass, and two at an interface by up to 0.06 eV. A harder search, from other random starts, agreed within 0.02 eV in 22 of 23 sampled cases, and lowered one O vacancy in a glass by 1.4 eV (23%). Both used only PET-MAD. Further starts from another learned potential lowered 5 of 50 cases by over 0.1 eV, by a median of 0.4 eV (19%) and up to 4.8, and the method says whether this case had those. No search annealed, so a lower form can still be missed, above all in a glass.", "conventions": "A formation energy exchanges atoms with fcc Al and hcp Ti. A solid element has its r²SCAN structure and no spin, and a hybrid's energy for a metal is a doubtful zero. Edges and peaks count from the Fermi level, and the near atoms' places from the defect, with z rising through the oxide from interface 1 to 2. The barrier runs from the Fermi level to the oxide's conduction edge. The bands' shift fades towards a far electrode because the two are shorted. The barrier's shift follows that of the bands back to the nearer interface, and a positive one raises the electrode's effective work function.", "the_site_in_the_clean_stack_in_r²SCAN": [{"atom": "Ti110", "bonds_angstrom": ["N 1.99", "N 2.08", "N 2.11", "N 2.13", "N 2.14"], "bader_charge": 1.86}], "formation_energy_eV": {"HSE06": 1.9, "LAK": 1.8, "r²SCAN": 1.84, "PBEsol": 1.95}, "electron_barrier_of_the_clean_interface_eV": {"HSE06": 2.65, "LAK": 2.2, "r²SCAN": 2.47, "PBEsol": 2.19}, "shift_of_that_barrier_eV": {"HSE06": 0.01, "LAK": 0.0, "r²SCAN": -0.01, "PBEsol": 0.0}, "agreement_of_the_functionals": {"formation_energy": "the same sign in all, with a spread of 0.15 eV, or 8% of its mean size", "shift_of_the_barrier": "within 0.02 eV of zero in all, with a spread of 0.02 eV"}, "relaxed_structure": {"r²SCAN": {"bonds_angstrom": {"Al267": {"N80": 1.98, "N107": 2.01, "N108": 2.03, "N105": 2.06, "N120": 2.08}}, "largest_move_of_a_host_atom_angstrom": {"within 5 Å": 0.08, "beyond": 0.02}, "near_atoms_angstrom": {"Al267": [0.0, 0.0, 0.0], "N80": [0.03, 0.03, -1.98], "N107": [0.41, -1.97, 0.11], "N108": [-1.99, -0.37, 0.02], "N105": [2.02, 0.41, 0.11], "N120": [-0.36, 2.04, 0.05], "Ti123": [1.65, 2.37, 0.02], "Ti88": [-2.06, -0.39, -2.02], "Ti87": [0.42, -2.08, -2.0], "Ti81": [2.11, 0.44, -2.02], "Ti100": [-0.41, 2.12, -2.03], "Ti118": [-1.72, -2.41, 0.35], "Ti128": [-2.45, 1.72, 0.16], "Ti109": [2.57, -1.62, 0.23], "O207": [-2.27, 1.57, 2.03], "O196": [-0.07, -0.52, 3.39], "N84": [-1.64, -2.44, -1.97]}}}, "electrons": {"HSE06": {"oxide_edges_nearest_the_defect_in_the_clean_stack_eV": {"valence": -4.82, "conduction": 2.65}, "bader_charges": {"Al267": 2.5, "N80": -1.98, "N107": -1.86, "N108": -1.87, "N105": -1.87, "N120": -1.86}, "their_changes_from_the_clean_stack": {"N80": -0.12, "N107": -0.14, "N108": -0.13, "N105": -0.11, "N120": -0.11}, "spin_on_the_near_atoms_muB": 0.15, "shift_of_the_oxide's_bands_eV_by_distance_from_that_interface": {"4 Å": 0.0, "8 Å": 0.0, "11 Å": -0.01, "14 Å": -0.01, "17 Å": -0.01}}, "LAK": {"oxide_edges_nearest_the_defect_in_the_clean_stack_eV": {"valence": -4.02, "conduction": 2.2}, "bader_charges": {"Al267": 2.52, "N80": -2.0, "N107": -1.87, "N108": -1.88, "N105": -1.89, "N120": -1.87}, "their_changes_from_the_clean_stack": {"N80": -0.12, "N107": -0.14, "N108": -0.13, "N105": -0.11, "N120": -0.11}, "spin_on_the_near_atoms_muB": 0.0, "shift_of_the_oxide's_bands_eV_by_distance_from_that_interface": {"4 Å": -0.01, "8 Å": -0.01, "11 Å": -0.01, "14 Å": -0.01, "17 Å": -0.01}}, "r²SCAN": {"oxide_edges_nearest_the_defect_in_the_clean_stack_eV": {"valence": -3.89, "conduction": 2.47}, "bader_charges": {"Al267": 2.51, "N80": -1.94, "N107": -1.83, "N108": -1.83, "N105": -1.84, "N120": -1.82}, "their_changes_from_the_clean_stack": {"N80": -0.13, "N107": -0.15, "N108": -0.14, "N105": -0.12, "N120": -0.12}, "spin_on_the_near_atoms_muB": 0.0, "shift_of_the_oxide's_bands_eV_by_distance_from_that_interface": {"4 Å": -0.01, "8 Å": -0.01, "11 Å": -0.01, "14 Å": -0.01, "17 Å": -0.01}}, "PBEsol": {"oxide_edges_nearest_the_defect_in_the_clean_stack_eV": {"valence": -3.44, "conduction": 2.19}, "bader_charges": {"Al267": 2.44, "N80": -1.85, "N107": -1.74, "N108": -1.75, "N105": -1.75, "N120": -1.73}, "their_changes_from_the_clean_stack": {"N80": -0.14, "N107": -0.15, "N108": -0.15, "N105": -0.13, "N120": -0.13}, "spin_on_the_near_atoms_muB": 0.0, "shift_of_the_oxide's_bands_eV_by_distance_from_that_interface": {"4 Å": -0.01, "8 Å": -0.01, "11 Å": -0.01, "14 Å": -0.01, "17 Å": -0.01}}}, "run_times": ["search of the defect's forms with the learned potential PET-MAD (266 atoms): 122 s on 16 vCPUs (AMD EPYC).", "relaxation with r²SCAN, 2 runs (266 atoms): 79 to 217 s each on 16 vCPUs (AMD EPYC, Intel Xeon 6975P-C).", "single point with r²SCAN, 4 runs (266 atoms): 369 to 2,016 s each on 16 vCPUs (AMD EPYC, AMD EPYC 9755, Intel Xeon).", "relaxations with a learned potential, and not DFT (266 atoms): 9 s on one shared H100.", "single point with HSE06 (266 atoms): 231 s on one H200.", "run in the DFT code that needed a larger machine (266 atoms): 8,823 s on 32 vCPUs (Intel Xeon).", "single point with HSE06 (266 atoms): 288 s on one H100.", "single point with LAK, 2 runs (266 atoms): 733 to 2,527 s each on 16 vCPUs (AMD EPYC, AMD EPYC 9755).", "single point with PBEsol, 2 runs (266 atoms): 420 to 618 s each on 16 vCPUs (AMD EPYC)."]}